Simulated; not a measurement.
{"material": "amorphous Nb₀.₆Sc₀.₄O₂.₁ on GaN", "family": "amorphous insulators on GaN and silicon carbide", "design": {"channel": "GaN", "host": "Nb", "guest": "Sc", "share": 0.4, "nitrogen": 0}, "what": "one periodic stack of amorphous Nb₀.₆Sc₀.₄O₂.₁ and GaN(0001), with two interfaces", "formula": "Ga120Nb20Sc14H18N120O80", "method": "Quenched from the melt with the learned potential PET-MAD, and partly relaxed in r²SCAN with the channel's inner planes held. The barriers use this stack's line-up, HSE06 edges for the channel, and dielectric-dependent PBE0 edges for the vibrating glass. The channel is two mirrored halves, whose backs are capped with hydrogen and face each other across a gap.", "check_against_measurements": {"summary": "Barriers for holes were compared with 18 photoemission values from three groups, mostly of simple oxides on GaN. A change of insulator within one group's values was 0.63 eV off, against 1.03 eV for predicting no change, but among the metal oxides alone it was hardly better than predicting no change. Barriers for electrons failed the same check (1.6 eV off, no better than no change), and oxynitrides, the interface's own dipole and the other properties are unchecked.", "properties": {"barrier for holes": {"bar": "missed, with an error in a change of 0.63 eV, where 0.5 was allowed and predicting no change gives 1.03", "least_change_taken_as_resolved": "0.65 eV"}}, "failed": {"barrier for electrons": "an error in a change of 1.63 eV, against a bar of 0.50 and 1.60 for predicting no change"}}, "known_limit": "Against 12 measured cases on GaN and SiC, ten of this method's conduction edges were within about 0.8 eV, as often high as low. MgO's was about 3 eV too low, and that of an oxide of Al and Ti 1.5 eV too high. So a change in the barrier for electrons between insulators was no better than predicting none.", "caveats": ["By our own rule, a cell is partly crystallised if its cations' strongest Bragg peak is over half a perfect crystal's. Glassy ones have 0.15 to 0.4 of it, and some lie between.", "The hybrid's gaps of these glasses can miss those of real films by about 2 eV either way. Silica's is 9.9 eV against a measured 8.9 (Afanas'ev and Stesmans, 2000), and MgO's barriers on GaN are 2.3 eV for holes and 0.1 for electrons, against a measured 1.2 and 2.8 (Supardan and colleagues, 2019)."], "quench_ps": 13.8, "partly_crystallised": false, "strongest_bragg_peak_of_the_cations": 0.347, "barriers_ev": {"electrons": 1.279, "holes": 0.865}, "r2scan_gap_at_one_k_point_ev": 1.772, "largest_force_left_ev_angstrom": 1.398, "structure_from_learned_potential": {"lattice_angstrom": [[9.567, 5.524, 0.0], [-9.567, 5.524, 0.0], [0.0, 0.0, 49.734]], "sites_fractional": [["Ga", 0.0002, 0.5039, 0.5626], ["Ga", 0.1677, 0.8327, 0.5635], ["Ga", 0.0043, 0.0011, 0.5613], ["Ga", 0.1692, 0.3314, 0.5632], ["Ga", 0.328, 0.6617, 0.5634], ["Ga", 0.3324, 0.1656, 0.5639], ["Ga", 0.4988, 0.5031, 0.5663], ["Ga", 0.6655, 0.8344, 0.5642], ["Ga", 0.4956, 0.9993, 0.5645], ["Ga", 0.6692, 0.34, 0.5653], ["Ga", 0.8335, 0.6725, 0.5664], ["Ga", 0.8333, 0.1667, 0.5577], ["N", 0.1661, 0.6676, 0.5499], ["N", 0.3321, 0.9999, 0.5504], ["N", 0.1689, 0.1672, 0.5496], ["N", 0.3326, 0.499, 0.5504], ["N", 0.4978, 0.8329, 0.5524], ["N", 0.5006, 0.3349, 0.5527], ["N", 0.6665, 0.6685, 0.552], ["N", 0.8335, 0.0004, 0.5501], ["N", 0.6657, 0.1687, 0.5523], ["N", 0.8329, 0.5058, 0.5515], ["N", 0.0007, 0.8313, 0.551], ["N", 0.0008, 0.3346, 0.5514], ["Ga", 0.1672, 0.6674, 0.5114], ["Ga", 0.3325, 0.9999, 0.5117], ["Ga", 0.1677, 0.167, 0.5112], ["Ga", 0.3342, 0.5002, 0.5118], ["Ga", 0.4995, 0.833, 0.5124], ["Ga", 0.4998, 0.3341, 0.5128], ["Ga", 0.6666, 0.6661, 0.5126], ["Ga", 0.8331, 0.9984, 0.5108], ["Ga", 0.6646, 0.1671, 0.5117], ["Ga", 0.8329, 0.5016, 0.5123], ["Ga", 0.9998, 0.8316, 0.5119], ["Ga", 0.0021, 0.3352, 0.5112], ["N", 0.0, 0.5, 0.4991], ["N", 0.1667, 0.8333, 0.4991], ["N", 0.0, 0.0, 0.4991], ["N", 0.1667, 0.3333, 0.4991], ["N", 0.3333, 0.6667, 0.4991], ["N", 0.3333, 0.1667, 0.4991], ["N", 0.5, 0.5, 0.4991], ["N", 0.6667, 0.8333, 0.4991], ["N", 0.5, 0.0, 0.4991], ["N", 0.6667, 0.3333, 0.4991], ["N", 0.8333, 0.6667, 0.4991], ["N", 0.8333, 0.1667, 0.4991], ["Ga", 0.0, 0.5, 0.4597], ["Ga", 0.1667, 0.8333, 0.4597], ["Ga", 0.0, 0.0, 0.4597], ["Ga", 0.1667, 0.3333, 0.4597], ["Ga", 0.3333, 0.6667, 0.4597], ["Ga", 0.3333, 0.1667, 0.4597], ["Ga", 0.5, 0.5, 0.4597], ["Ga", 0.6667, 0.8333, 0.4597], ["Ga", 0.5, 0.0, 0.4597], ["Ga", 0.6667, 0.3333, 0.4597], ["Ga", 0.8333, 0.6667, 0.4597], ["Ga", 0.8333, 0.1667, 0.4597], ["N", 0.1667, 0.6667, 0.4468], ["N", 0.3333, 1.0, 0.4468], ["N", 0.1667, 0.1667, 0.4468], ["N", 0.3333, 0.5, 0.4468], ["N", 0.5, 0.8333, 0.4468], ["N", 0.5, 0.3333, 0.4468], ["N", 0.6667, 0.6667, 0.4468], ["N", 0.8333, 1.0, 0.4468], ["N", 0.6667, 0.1667, 0.4468], ["N", 0.8333, 0.5, 0.4468], ["N", 0.0, 0.8333, 0.4468], ["N", 1.0, 0.3333, 0.4468], ["Ga", 0.1667, 0.6667, 0.4075], ["Ga", 0.3333, 1.0, 0.4075], ["Ga", 0.1667, 0.1667, 0.4075], ["Ga", 0.3333, 0.5, 0.4075], ["Ga", 0.5, 0.8333, 0.4075], ["Ga", 0.5, 0.3333, 0.4075], ["Ga", 0.6667, 0.6667, 0.4075], ["Ga", 0.8333, 1.0, 0.4075], ["Ga", 0.6667, 0.1667, 0.4075], ["Ga", 0.8333, 0.5, 0.4075], ["Ga", 0.0, 0.8333, 0.4075], ["Ga", 1.0, 0.3333, 0.4075], ["N", 0.0, 0.5, 0.3946], ["N", 0.1667, 0.8333, 0.3946], ["N", 0.0, 0.0, 0.3946], ["N", 0.1667, 0.3333, 0.3946], ["N", 0.3333, 0.6667, 0.3946], ["N", 0.3333, 0.1667, 0.3946], ["N", 0.5, 0.5, 0.3946], ["N", 0.6667, 0.8333, 0.3946], ["N", 0.5, 0.0, 0.3946], ["N", 0.6667, 0.3333, 0.3946], ["N", 0.8333, 0.6667, 0.3946], ["N", 0.8333, 0.1667, 0.3946], ["Ga", 0.0, 0.5, 0.3553], ["Ga", 0.1667, 0.8333, 0.3553], ["Ga", 0.0, 0.0, 0.3553], ["Ga", 0.1667, 0.3333, 0.3553], ["Ga", 0.3333, 0.6667, 0.3553], ["Ga", 0.3333, 0.1667, 0.3553], ["Ga", 0.5, 0.5, 0.3553], ["Ga", 0.6667, 0.8333, 0.3553], ["Ga", 0.5, 0.0, 0.3553], ["Ga", 0.6667, 0.3333, 0.3553], ["Ga", 0.8333, 0.6667, 0.3553], ["Ga", 0.8333, 0.1667, 0.3553], ["N", 0.1667, 0.6667, 0.3424], ["N", 0.3333, 1.0, 0.3424], ["N", 0.1667, 0.1667, 0.3424], ["N", 0.3333, 0.5, 0.3424], ["N", 0.5, 0.8333, 0.3424], ["N", 0.5, 0.3333, 0.3424], ["N", 0.6667, 0.6667, 0.3424], ["N", 0.8333, 1.0, 0.3424], ["N", 0.6667, 0.1667, 0.3424], ["N", 0.8333, 0.5, 0.3424], ["N", 0.0, 0.8333, 0.3424], ["N", 1.0, 0.3333, 0.3424], ["H", 0.3333, 1.0, 0.3219], ["H", 0.1667, 0.1667, 0.3219], ["H", 0.3333, 0.5, 0.3219], ["H", 0.5, 0.8333, 0.3219], ["H", 0.6667, 0.6667, 0.3219], ["H", 0.6667, 0.1667, 0.3219], ["H", 0.8333, 0.5, 0.3219], ["H", 0.0, 0.8333, 0.3219], ["H", 1.0, 0.3333, 0.3219], ["Ga", 0.0038, 0.5021, 0.007], ["Ga", 0.1706, 0.8377, 0.0002], ["Ga", 0.0043, 0.005, 0.9987], ["Ga", 0.1719, 0.3345, 0.0013], ["Ga", 0.3396, 0.6713, 0.0016], ["Ga", 0.3356, 0.1667, 0.0013], ["Ga", 0.5007, 0.5043, 0.0009], ["Ga", 0.6735, 0.8378, 0.9992], ["Ga", 0.5034, 0.0016, 0.0007], ["Ga", 0.6706, 0.3359, 0.0006], ["Ga", 0.8381, 0.6748, 0.9991], ["Ga", 0.8381, 0.1693, 0.998], ["N", 0.1701, 0.6696, 0.0136], ["N", 0.3373, 0.0016, 0.0136], ["N", 0.1702, 0.1677, 0.0135], ["N", 0.3355, 0.5033, 0.0139], ["N", 0.5065, 0.8361, 0.0136], ["N", 0.5037, 0.3375, 0.0133], ["N", 0.669, 0.6688, 0.0125], ["N", 0.8379, 0.0048, 0.013], ["N", 0.6717, 0.1702, 0.0123], ["N", 0.8373, 0.5058, 0.0124], ["N", 0.0055, 0.8383, 0.0127], ["N", 0.0023, 0.3343, 0.0132], ["Ga", 0.1687, 0.6688, 0.0532], ["Ga", 0.3342, 0.0004, 0.0525], ["Ga", 0.1666, 0.1657, 0.0523], ["Ga", 0.3338, 0.5003, 0.0527], ["Ga", 0.502, 0.8341, 0.0524], ["Ga", 0.5001, 0.3338, 0.0523], ["Ga", 0.6669, 0.6675, 0.0519], ["Ga", 0.834, 0.0005, 0.0517], ["Ga", 0.6677, 0.1668, 0.0518], ["Ga", 0.8321, 0.5011, 0.0527], ["Ga", 0.0009, 0.8347, 0.0518], ["Ga", 0.9996, 0.331, 0.0529], ["N", 0.0, 0.5, 0.0651], ["N", 0.1667, 0.8333, 0.0651], ["N", 0.0, 0.0, 0.0651], ["N", 0.1667, 0.3333, 0.0651], ["N", 0.3333, 0.6667, 0.0651], ["N", 0.3333, 0.1667, 0.0651], ["N", 0.5, 0.5, 0.0651], ["N", 0.6667, 0.8333, 0.0651], ["N", 0.5, 0.0, 0.0651], ["N", 0.6667, 0.3333, 0.0651], ["N", 0.8333, 0.6667, 0.0651], ["N", 0.8333, 0.1667, 0.0651], ["Ga", 0.0, 0.5, 0.1044], ["Ga", 0.1667, 0.8333, 0.1044], ["Ga", 0.0, 0.0, 0.1044], ["Ga", 0.1667, 0.3333, 0.1044], ["Ga", 0.3333, 0.6667, 0.1044], ["Ga", 0.3333, 0.1667, 0.1044], ["Ga", 0.5, 0.5, 0.1044], ["Ga", 0.6667, 0.8333, 0.1044], ["Ga", 0.5, 0.0, 0.1044], ["Ga", 0.6667, 0.3333, 0.1044], ["Ga", 0.8333, 0.6667, 0.1044], ["Ga", 0.8333, 0.1667, 0.1044], ["N", 0.1667, 0.6667, 0.1173], ["N", 0.3333, 1.0, 0.1173], ["N", 0.1667, 0.1667, 0.1173], ["N", 0.3333, 0.5, 0.1173], ["N", 0.5, 0.8333, 0.1173], ["N", 0.5, 0.3333, 0.1173], ["N", 0.6667, 0.6667, 0.1173], ["N", 0.8333, 1.0, 0.1173], ["N", 0.6667, 0.1667, 0.1173], ["N", 0.8333, 0.5, 0.1173], ["N", 0.0, 0.8333, 0.1173], ["N", 1.0, 0.3333, 0.1173], ["Ga", 0.1667, 0.6667, 0.1567], ["Ga", 0.3333, 1.0, 0.1567], ["Ga", 0.1667, 0.1667, 0.1567], ["Ga", 0.3333, 0.5, 0.1567], ["Ga", 0.5, 0.8333, 0.1567], ["Ga", 0.5, 0.3333, 0.1567], ["Ga", 0.6667, 0.6667, 0.1567], ["Ga", 0.8333, 1.0, 0.1567], ["Ga", 0.6667, 0.1667, 0.1567], ["Ga", 0.8333, 0.5, 0.1567], ["Ga", 0.0, 0.8333, 0.1567], ["Ga", 1.0, 0.3333, 0.1567], ["N", 0.0, 0.5, 0.1695], ["N", 0.1667, 0.8333, 0.1695], ["N", 0.0, 0.0, 0.1695], ["N", 0.1667, 0.3333, 0.1695], ["N", 0.3333, 0.6667, 0.1695], ["N", 0.3333, 0.1667, 0.1695], ["N", 0.5, 0.5, 0.1695], ["N", 0.6667, 0.8333, 0.1695], ["N", 0.5, 0.0, 0.1695], ["N", 0.6667, 0.3333, 0.1695], ["N", 0.8333, 0.6667, 0.1695], ["N", 0.8333, 0.1667, 0.1695], ["Ga", 0.0, 0.5, 0.2089], ["Ga", 0.1667, 0.8333, 0.2089], ["Ga", 0.0, 0.0, 0.2089], ["Ga", 0.1667, 0.3333, 0.2089], ["Ga", 0.3333, 0.6667, 0.2089], ["Ga", 0.3333, 0.1667, 0.2089], ["Ga", 0.5, 0.5, 0.2089], ["Ga", 0.6667, 0.8333, 0.2089], ["Ga", 0.5, 0.0, 0.2089], ["Ga", 0.6667, 0.3333, 0.2089], ["Ga", 0.8333, 0.6667, 0.2089], ["Ga", 0.8333, 0.1667, 0.2089], ["N", 0.1667, 0.6667, 0.2218], ["N", 0.3333, 1.0, 0.2218], ["N", 0.1667, 0.1667, 0.2218], ["N", 0.3333, 0.5, 0.2218], ["N", 0.5, 0.8333, 0.2218], ["N", 0.5, 0.3333, 0.2218], ["N", 0.6667, 0.6667, 0.2218], ["N", 0.8333, 1.0, 0.2218], ["N", 0.6667, 0.1667, 0.2218], ["N", 0.8333, 0.5, 0.2218], ["N", 0.0, 0.8333, 0.2218], ["N", 1.0, 0.3333, 0.2218], ["H", 0.3333, 1.0, 0.2423], ["H", 0.1667, 0.1667, 0.2423], ["H", 0.3333, 0.5, 0.2423], ["H", 0.5, 0.8333, 0.2423], ["H", 0.6667, 0.6667, 0.2423], ["H", 0.6667, 0.1667, 0.2423], ["H", 0.8333, 0.5, 0.2423], ["H", 0.0, 0.8333, 0.2423], ["H", 1.0, 0.3333, 0.2423], ["O", 0.7015, 0.8562, 0.9624], ["O", 0.8577, 0.0171, 0.9215], ["Sc", 0.1608, 0.7531, 0.7282], ["Nb", 0.8395, 0.4192, 0.6284], ["O", 0.5219, 0.8986, 0.9176], ["O", 0.307, 0.764, 0.8277], ["Sc", 0.4995, 0.0095, 0.7345], ["O", 0.6596, 0.9837, 0.7239], ["Sc", 0.2873, 0.5034, 0.9414], ["Nb", 0.3301, 0.9944, 0.6247], ["Nb", 0.9007, 0.8629, 0.8525], ["O", 0.9341, 0.9481, 0.8187], ["Sc", 0.7005, 0.8803, 0.6901], ["O", 0.0237, 0.8157, 0.7279], ["O", 0.4612, 0.1173, 0.6506], ["O", 0.8493, 0.1772, 0.9612], ["O", 0.6665, 0.3572, 0.9638], ["O", 0.1006, 0.7359, 0.8053], ["O", 0.0037, 0.0197, 0.9623], ["O", 0.3516, 0.8589, 0.7064], ["O", 0.3413, 0.6763, 0.9646], ["Nb", 0.3785, 0.3492, 0.8829], ["O", 0.5315, 0.489, 0.8664], ["O", 0.2797, 0.6215, 0.5992], ["Nb", 0.1563, 0.1523, 0.6256], ["Nb", 0.6771, 0.1773, 0.7988], ["Nb", 0.1162, 0.715, 0.8438], ["O", 0.5886, 0.2337, 0.8226], ["O", 0.8225, 0.2869, 0.7254], ["O", 0.847, 0.0788, 0.7657], ["O", 0.1223, 0.6363, 0.695], ["O", 0.7252, 0.37, 0.6616], ["O", 0.1729, 0.3374, 0.965], ["Nb", 0.7952, 0.9405, 0.7949], ["Sc", 0.5268, 0.851, 0.8342], ["Nb", 0.859, 0.1409, 0.7302], ["O", 0.5055, 0.7755, 0.6754], ["O", 0.2398, 0.5783, 0.6482], ["O", 0.5148, 0.9931, 0.8587], ["Sc", 0.9078, 0.1823, 0.6626], ["O", 0.0149, 0.3617, 0.6806], ["Nb", 0.1582, 0.6568, 0.6243], ["O", 0.8378, 0.8326, 0.7689], ["O", 0.6246, 0.7988, 0.8033], ["O", 0.2951, 0.5554, 0.7032], ["O", 0.3952, 0.5119, 0.9075], ["O", 0.7065, 0.3743, 0.6015], ["O", 0.7006, 0.8788, 0.6005], ["Sc", 0.0266, 0.1934, 0.9385], ["O", 0.753, 0.068, 0.8153], ["O", 0.4683, 0.0109, 0.6005], ["O", 0.29, 0.0217, 0.8116], ["Sc", 0.3933, 0.8576, 0.8862], ["O", 0.1805, 0.0103, 0.6421], ["O", 0.6962, 0.0843, 0.6701], ["O", 0.0944, 0.5604, 0.8608], ["O", 0.4821, 0.5204, 0.6018], ["O", 0.3025, 0.1314, 0.6006], ["O", 0.4318, 0.7139, 0.8684], ["O", 0.8484, 0.7131, 0.9634], ["Nb", 0.608, 0.1872, 0.6747], ["O", 0.5063, 0.977, 0.9641], ["O", 0.3442, 0.1645, 0.8715], ["O", 0.7181, 0.8197, 0.8593], ["O", 0.8368, 0.3449, 0.79], ["Sc", 0.5725, 0.6679, 0.8858], ["Nb", 0.2964, 0.8761, 0.7962], ["O", 0.0304, 0.8787, 0.919], ["O", 0.176, 0.3092, 0.5995], ["O", 0.936, 0.7151, 0.8501], ["O", 0.4734, 0.4843, 0.9631], ["Sc", 0.2129, 0.5108, 0.8859], ["Sc", 0.691, 0.0049, 0.9412], ["O", 0.9703, 0.0782, 0.6399], ["O", 0.2677, 0.6844, 0.9155], ["O", 0.2049, 0.8298, 0.9645], ["O", 0.2876, 0.8254, 0.6473], ["Nb", 0.8575, 0.8464, 0.9384], ["O", 0.4931, 0.959, 0.8031], ["O", 0.2368, 0.3627, 0.8669], ["O", 0.2188, 0.8715, 0.867], ["O", 0.53, 0.1605, 0.7077], ["O", 0.1171, 0.3881, 0.9174], ["O", 0.8706, 0.2749, 0.6294], ["O", 0.0435, 0.9954, 0.8724], ["O", 0.5033, 0.3328, 0.9135], ["Nb", 0.8366, 0.8689, 0.6203], ["O", 0.99, 0.5926, 0.6438], ["O", 0.3098, 0.8753, 0.7576], ["O", 0.1855, 0.8207, 0.6012], ["O", 0.2052, 0.1721, 0.9146], ["O", 0.3614, 0.1757, 0.9644], ["Nb", 0.3218, 0.7183, 0.6804], ["O", 0.0617, 0.5473, 0.7426], ["Sc", 0.3198, 0.4786, 0.622], ["Nb", 0.3438, 0.8344, 0.9426], ["Nb", 0.1051, 0.4545, 0.7115], ["O", 0.3157, 0.9571, 0.9156], ["O", 0.7319, 0.7526, 0.7131], ["Nb", 0.5026, 0.3385, 0.9495], ["O", 0.0603, 0.2896, 0.7316], ["O", 0.0013, 0.5183, 0.5992], ["O", 0.5983, 0.1474, 0.7645], ["O", 0.0066, 0.0023, 0.5977], ["O", 0.7693, 0.8309, 0.6546], ["O", 0.7819, 0.5512, 0.7473], ["O", 0.2586, 0.3049, 0.6466], ["Nb", 0.8402, 0.735, 0.7388], ["Nb", 0.1845, 0.0103, 0.9002], ["O", 0.7292, 0.7316, 0.9128], ["Sc", 0.8605, 0.4292, 0.7546], ["Sc", 0.425, 0.0954, 0.8433], ["O", 0.8359, 0.716, 0.6031], ["O", 0.8921, 0.0679, 0.6979]]}, "structure_after_r2scan": {"lattice_angstrom": [[9.567, 5.524, 0.0], [-9.567, 5.524, 0.0], [0.0, 0.0, 49.734]], "sites_fractional": [["Ga", 0.998, 0.4998, 0.5627], ["Ga", 0.1658, 0.8298, 0.5637], ["Ga", 0.0036, 0.9996, 0.5617], ["Ga", 0.1678, 0.3291, 0.5639], ["Ga", 0.3266, 0.659, 0.5639], ["Ga", 0.3305, 0.1618, 0.5649], ["Ga", 0.4972, 0.5006, 0.5665], ["Ga", 0.6644, 0.8326, 0.5643], ["Ga", 0.4927, 0.9952, 0.5648], ["Ga", 0.6676, 0.3369, 0.5655], ["Ga", 0.8322, 0.671, 0.5661], ["Ga", 0.8318, 0.1639, 0.5583], ["N", 0.1645, 0.6644, 0.55], ["N", 0.33, 0.9972, 0.5506], ["N", 0.1686, 0.1654, 0.55], ["N", 0.3308, 0.4966, 0.5506], ["N", 0.4965, 0.8304, 0.5523], ["N", 0.4988, 0.3315, 0.553], ["N", 0.665, 0.6667, 0.5519], ["N", 0.8329, 0.9983, 0.5502], ["N", 0.6635, 0.1651, 0.5524], ["N", 0.8314, 0.5035, 0.5516], ["N", 0.0001, 0.8301, 0.5509], ["N", 0.9995, 0.3313, 0.5513], ["Ga", 0.1671, 0.6671, 0.5116], ["Ga", 0.3323, 0.9998, 0.512], ["Ga", 0.1679, 0.1671, 0.5116], ["Ga", 0.3337, 0.4998, 0.5121], ["Ga", 0.4992, 0.8325, 0.5126], ["Ga", 0.4992, 0.3335, 0.5131], ["Ga", 0.6664, 0.6659, 0.5127], ["Ga", 0.8331, 0.9985, 0.511], ["Ga", 0.6645, 0.1667, 0.512], ["Ga", 0.8328, 0.5015, 0.5124], ["Ga", 0.9997, 0.8315, 0.512], ["Ga", 0.0019, 0.3344, 0.5114], ["N", 0.0, 0.5, 0.4991], ["N", 0.1667, 0.8333, 0.4991], ["N", 0.0, 0.0, 0.4991], ["N", 0.1667, 0.3333, 0.4991], ["N", 0.3333, 0.6667, 0.4991], ["N", 0.3333, 0.1667, 0.4991], ["N", 0.5, 0.5, 0.4991], ["N", 0.6667, 0.8333, 0.4991], ["N", 0.5, 0.0, 0.4991], ["N", 0.6667, 0.3333, 0.4991], ["N", 0.8333, 0.6667, 0.4991], ["N", 0.8333, 0.1667, 0.4991], ["Ga", 0.0, 0.5, 0.4597], ["Ga", 0.1667, 0.8333, 0.4597], ["Ga", 0.0, 0.0, 0.4597], ["Ga", 0.1667, 0.3333, 0.4597], ["Ga", 0.3333, 0.6667, 0.4597], ["Ga", 0.3333, 0.1667, 0.4597], ["Ga", 0.5, 0.5, 0.4597], ["Ga", 0.6667, 0.8333, 0.4597], ["Ga", 0.5, 0.0, 0.4597], ["Ga", 0.6667, 0.3333, 0.4597], ["Ga", 0.8333, 0.6667, 0.4597], ["Ga", 0.8333, 0.1667, 0.4597], ["N", 0.1667, 0.6667, 0.4468], ["N", 0.3333, 1.0, 0.4468], ["N", 0.1667, 0.1667, 0.4468], ["N", 0.3333, 0.5, 0.4468], ["N", 0.5, 0.8333, 0.4468], ["N", 0.5, 0.3333, 0.4468], ["N", 0.6667, 0.6667, 0.4468], ["N", 0.8333, 1.0, 0.4468], ["N", 0.6667, 0.1667, 0.4468], ["N", 0.8333, 0.5, 0.4468], ["N", 0.0, 0.8333, 0.4468], ["N", 1.0, 0.3333, 0.4468], ["Ga", 0.1667, 0.6667, 0.4075], ["Ga", 0.3333, 1.0, 0.4075], ["Ga", 0.1667, 0.1667, 0.4075], ["Ga", 0.3333, 0.5, 0.4075], ["Ga", 0.5, 0.8333, 0.4075], ["Ga", 0.5, 0.3333, 0.4075], ["Ga", 0.6667, 0.6667, 0.4075], ["Ga", 0.8333, 1.0, 0.4075], ["Ga", 0.6667, 0.1667, 0.4075], ["Ga", 0.8333, 0.5, 0.4075], ["Ga", 0.0, 0.8333, 0.4075], ["Ga", 1.0, 0.3333, 0.4075], ["N", 0.0, 0.5, 0.3946], ["N", 0.1667, 0.8333, 0.3946], ["N", 0.0, 0.0, 0.3946], ["N", 0.1667, 0.3333, 0.3946], ["N", 0.3333, 0.6667, 0.3946], ["N", 0.3333, 0.1667, 0.3946], ["N", 0.5, 0.5, 0.3946], ["N", 0.6667, 0.8333, 0.3946], ["N", 0.5, 0.0, 0.3946], ["N", 0.6667, 0.3333, 0.3946], ["N", 0.8333, 0.6667, 0.3946], ["N", 0.8333, 0.1667, 0.3946], ["Ga", 0.0, 0.5, 0.3553], ["Ga", 0.1667, 0.8333, 0.3553], ["Ga", 0.0, 0.0, 0.3553], ["Ga", 0.1667, 0.3333, 0.3553], ["Ga", 0.3333, 0.6667, 0.3553], ["Ga", 0.3333, 0.1667, 0.3553], ["Ga", 0.5, 0.5, 0.3553], ["Ga", 0.6667, 0.8333, 0.3553], ["Ga", 0.5, 0.0, 0.3553], ["Ga", 0.6667, 0.3333, 0.3553], ["Ga", 0.8333, 0.6667, 0.3553], ["Ga", 0.8333, 0.1667, 0.3553], ["N", 0.1667, 0.6667, 0.3424], ["N", 0.3333, 1.0, 0.3424], ["N", 0.1667, 0.1667, 0.3424], ["N", 0.3333, 0.5, 0.3424], ["N", 0.5, 0.8333, 0.3424], ["N", 0.5, 0.3333, 0.3424], ["N", 0.6667, 0.6667, 0.3424], ["N", 0.8333, 1.0, 0.3424], ["N", 0.6667, 0.1667, 0.3424], ["N", 0.8333, 0.5, 0.3424], ["N", 0.0, 0.8333, 0.3424], ["N", 1.0, 0.3333, 0.3424], ["H", 0.3333, 1.0, 0.3219], ["H", 0.1667, 0.1667, 0.3219], ["H", 0.3333, 0.5, 0.3219], ["H", 0.5, 0.8333, 0.3219], ["H", 0.6667, 0.6667, 0.3219], ["H", 0.6667, 0.1667, 0.3219], ["H", 0.8333, 0.5, 0.3219], ["H", 0.0, 0.8333, 0.3219], ["H", 1.0, 0.3333, 0.3219], ["Ga", 0.002, 0.5009, 0.0066], ["Ga", 0.1687, 0.8355, 0.9996], ["Ga", 0.0013, 0.0027, 0.9982], ["Ga", 0.1695, 0.333, 0.0008], ["Ga", 0.3372, 0.6692, 0.0012], ["Ga", 0.3328, 0.1648, 0.0014], ["Ga", 0.4985, 0.5021, 0.0003], ["Ga", 0.6706, 0.8362, 0.9994], ["Ga", 0.4997, 0.9986, 0.0003], ["Ga", 0.6683, 0.334, 0.0005], ["Ga", 0.8358, 0.6737, 0.9989], ["Ga", 0.8351, 0.1668, 0.9982], ["N", 0.1685, 0.6682, 0.0135], ["N", 0.3347, 0.9996, 0.0134], ["N", 0.1676, 0.1663, 0.0133], ["N", 0.3338, 0.5016, 0.0136], ["N", 0.5036, 0.8342, 0.0135], ["N", 0.5016, 0.3358, 0.0133], ["N", 0.6665, 0.667, 0.0125], ["N", 0.8358, 0.0029, 0.013], ["N", 0.6684, 0.1676, 0.0122], ["N", 0.8352, 0.5044, 0.0123], ["N", 0.004, 0.8368, 0.0124], ["N", 0.0001, 0.3328, 0.0132], ["Ga", 0.1687, 0.6689, 0.053], ["Ga", 0.3337, 0.0, 0.0523], ["Ga", 0.1661, 0.1656, 0.0521], ["Ga", 0.3337, 0.5002, 0.0524], ["Ga", 0.5015, 0.8339, 0.0522], ["Ga", 0.4997, 0.3338, 0.0522], ["Ga", 0.6664, 0.6672, 0.0517], ["Ga", 0.8339, 0.0003, 0.0516], ["Ga", 0.6671, 0.1662, 0.0516], ["Ga", 0.8318, 0.5012, 0.0525], ["Ga", 0.0008, 0.8347, 0.0515], ["Ga", 0.9995, 0.331, 0.0527], ["N", 0.0, 0.5, 0.0651], ["N", 0.1667, 0.8333, 0.0651], ["N", 0.0, 0.0, 0.0651], ["N", 0.1667, 0.3333, 0.0651], ["N", 0.3333, 0.6667, 0.0651], ["N", 0.3333, 0.1667, 0.0651], ["N", 0.5, 0.5, 0.0651], ["N", 0.6667, 0.8333, 0.0651], ["N", 0.5, 0.0, 0.0651], ["N", 0.6667, 0.3333, 0.0651], ["N", 0.8333, 0.6667, 0.0651], ["N", 0.8333, 0.1667, 0.0651], ["Ga", 0.0, 0.5, 0.1044], ["Ga", 0.1667, 0.8333, 0.1044], ["Ga", 0.0, 0.0, 0.1044], ["Ga", 0.1667, 0.3333, 0.1044], ["Ga", 0.3333, 0.6667, 0.1044], ["Ga", 0.3333, 0.1667, 0.1044], ["Ga", 0.5, 0.5, 0.1044], ["Ga", 0.6667, 0.8333, 0.1044], ["Ga", 0.5, 0.0, 0.1044], ["Ga", 0.6667, 0.3333, 0.1044], ["Ga", 0.8333, 0.6667, 0.1044], ["Ga", 0.8333, 0.1667, 0.1044], ["N", 0.1667, 0.6667, 0.1173], ["N", 0.3333, 1.0, 0.1173], ["N", 0.1667, 0.1667, 0.1173], ["N", 0.3333, 0.5, 0.1173], ["N", 0.5, 0.8333, 0.1173], ["N", 0.5, 0.3333, 0.1173], ["N", 0.6667, 0.6667, 0.1173], ["N", 0.8333, 1.0, 0.1173], ["N", 0.6667, 0.1667, 0.1173], ["N", 0.8333, 0.5, 0.1173], ["N", 0.0, 0.8333, 0.1173], ["N", 1.0, 0.3333, 0.1173], ["Ga", 0.1667, 0.6667, 0.1567], ["Ga", 0.3333, 1.0, 0.1567], ["Ga", 0.1667, 0.1667, 0.1567], ["Ga", 0.3333, 0.5, 0.1567], ["Ga", 0.5, 0.8333, 0.1567], ["Ga", 0.5, 0.3333, 0.1567], ["Ga", 0.6667, 0.6667, 0.1567], ["Ga", 0.8333, 1.0, 0.1567], ["Ga", 0.6667, 0.1667, 0.1567], ["Ga", 0.8333, 0.5, 0.1567], ["Ga", 0.0, 0.8333, 0.1567], ["Ga", 1.0, 0.3333, 0.1567], ["N", 0.0, 0.5, 0.1695], ["N", 0.1667, 0.8333, 0.1695], ["N", 0.0, 0.0, 0.1695], ["N", 0.1667, 0.3333, 0.1695], ["N", 0.3333, 0.6667, 0.1695], ["N", 0.3333, 0.1667, 0.1695], ["N", 0.5, 0.5, 0.1695], ["N", 0.6667, 0.8333, 0.1695], ["N", 0.5, 0.0, 0.1695], ["N", 0.6667, 0.3333, 0.1695], ["N", 0.8333, 0.6667, 0.1695], ["N", 0.8333, 0.1667, 0.1695], ["Ga", 0.0, 0.5, 0.2089], ["Ga", 0.1667, 0.8333, 0.2089], ["Ga", 0.0, 0.0, 0.2089], ["Ga", 0.1667, 0.3333, 0.2089], ["Ga", 0.3333, 0.6667, 0.2089], ["Ga", 0.3333, 0.1667, 0.2089], ["Ga", 0.5, 0.5, 0.2089], ["Ga", 0.6667, 0.8333, 0.2089], ["Ga", 0.5, 0.0, 0.2089], ["Ga", 0.6667, 0.3333, 0.2089], ["Ga", 0.8333, 0.6667, 0.2089], ["Ga", 0.8333, 0.1667, 0.2089], ["N", 0.1667, 0.6667, 0.2218], ["N", 0.3333, 1.0, 0.2218], ["N", 0.1667, 0.1667, 0.2218], ["N", 0.3333, 0.5, 0.2218], ["N", 0.5, 0.8333, 0.2218], ["N", 0.5, 0.3333, 0.2218], ["N", 0.6667, 0.6667, 0.2218], ["N", 0.8333, 1.0, 0.2218], ["N", 0.6667, 0.1667, 0.2218], ["N", 0.8333, 0.5, 0.2218], ["N", 0.0, 0.8333, 0.2218], ["N", 1.0, 0.3333, 0.2218], ["H", 0.3333, 1.0, 0.2423], ["H", 0.1667, 0.1667, 0.2423], ["H", 0.3333, 0.5, 0.2423], ["H", 0.5, 0.8333, 0.2423], ["H", 0.6667, 0.6667, 0.2423], ["H", 0.6667, 0.1667, 0.2423], ["H", 0.8333, 0.5, 0.2423], ["H", 0.0, 0.8333, 0.2423], ["H", 1.0, 0.3333, 0.2423], ["O", 0.6909, 0.8535, 0.9627], ["O", 0.8448, 0.0096, 0.9217], ["Sc", 0.1077, 0.7213, 0.7223], ["Nb", 0.8252, 0.4067, 0.6307], ["O", 0.512, 0.9006, 0.917], ["O", 0.3186, 0.7663, 0.8199], ["Sc", 0.4559, 0.9717, 0.7343], ["O", 0.5995, 0.9314, 0.7197], ["Sc", 0.2806, 0.497, 0.9401], ["Nb", 0.3292, 0.9846, 0.6263], ["Nb", 0.9025, 0.8337, 0.8469], ["O", 0.9036, 0.9059, 0.8125], ["Sc", 0.6632, 0.8386, 0.6862], ["O", 0.9506, 0.7547, 0.7196], ["O", 0.4617, 0.1043, 0.6496], ["O", 0.8418, 0.1726, 0.9614], ["O", 0.6604, 0.349, 0.9637], ["O", 0.0931, 0.6972, 0.799], ["O", 0.9957, 0.0144, 0.962], ["O", 0.309, 0.8176, 0.7037], ["O", 0.3349, 0.6691, 0.9643], ["Nb", 0.3662, 0.3221, 0.8822], ["O", 0.5204, 0.4596, 0.8658], ["O", 0.2785, 0.6191, 0.5995], ["Nb", 0.1551, 0.1447, 0.6264], ["Nb", 0.6554, 0.1261, 0.7916], ["Nb", 0.124, 0.6945, 0.8381], ["O", 0.5483, 0.167, 0.8131], ["O", 0.7729, 0.2335, 0.7025], ["O", 0.7923, 0.0129, 0.7625], ["O", 0.078, 0.5784, 0.6909], ["O", 0.7005, 0.3488, 0.6608], ["O", 0.1653, 0.3341, 0.9647], ["Nb", 0.7514, 0.8713, 0.7898], ["Sc", 0.5142, 0.8231, 0.8321], ["Nb", 0.7856, 0.0897, 0.7284], ["O", 0.471, 0.7232, 0.671], ["O", 0.2093, 0.5507, 0.6476], ["O", 0.5032, 0.9707, 0.8549], ["Sc", 0.8883, 0.1557, 0.6655], ["O", 0.0494, 0.3082, 0.684], ["Nb", 0.1427, 0.6446, 0.6225], ["O", 0.774, 0.7546, 0.7645], ["O", 0.5871, 0.7371, 0.8034], ["O", 0.2708, 0.5419, 0.7087], ["O", 0.3826, 0.4898, 0.9061], ["O", 0.7027, 0.3587, 0.6017], ["O", 0.7, 0.878, 0.6004], ["Sc", 0.0144, 0.1856, 0.9387], ["O", 0.6937, 0.9982, 0.8115], ["O", 0.4569, 0.9907, 0.6004], ["O", 0.2615, 0.9883, 0.8082], ["Sc", 0.3884, 0.8414, 0.8844], ["O", 0.1742, 0.9996, 0.6424], ["O", 0.6666, 0.0382, 0.6656], ["O", 0.1122, 0.5474, 0.8559], ["O", 0.4784, 0.5158, 0.6018], ["O", 0.2988, 0.123, 0.6014], ["O", 0.4356, 0.702, 0.8671], ["O", 0.8409, 0.7097, 0.9633], ["Nb", 0.6106, 0.1648, 0.6774], ["O", 0.4962, 0.9698, 0.9639], ["O", 0.3352, 0.1398, 0.8702], ["O", 0.7286, 0.7774, 0.8595], ["O", 0.8121, 0.3018, 0.7892], ["Sc", 0.5639, 0.6407, 0.8846], ["Nb", 0.2693, 0.8551, 0.7882], ["O", 0.0071, 0.8679, 0.9165], ["O", 0.1721, 0.3038, 0.6001], ["O", 0.946, 0.6916, 0.8445], ["O", 0.469, 0.4773, 0.9628], ["Sc", 0.205, 0.4863, 0.8844], ["Sc", 0.6809, 0.0019, 0.9414], ["O", 0.966, 0.069, 0.6415], ["O", 0.2681, 0.6702, 0.9149], ["O", 0.1999, 0.8232, 0.9639], ["O", 0.2733, 0.8063, 0.6471], ["Nb", 0.8421, 0.8377, 0.9378], ["O", 0.4669, 0.9331, 0.779], ["O", 0.2266, 0.3384, 0.8659], ["O", 0.2223, 0.8501, 0.8615], ["O", 0.4868, 0.1133, 0.7053], ["O", 0.1074, 0.3751, 0.9168], ["O", 0.8763, 0.2763, 0.6353], ["O", 0.0469, 0.9693, 0.8667], ["O", 0.4911, 0.3124, 0.9133], ["Nb", 0.8349, 0.8666, 0.6202], ["O", 0.9721, 0.5882, 0.6422], ["O", 0.2437, 0.8654, 0.7505], ["O", 0.1699, 0.8068, 0.6009], ["O", 0.1947, 0.156, 0.9125], ["O", 0.3541, 0.1714, 0.9645], ["Nb", 0.2952, 0.6816, 0.6795], ["O", 0.0225, 0.532, 0.7401], ["Sc", 0.3164, 0.4719, 0.6226], ["Nb", 0.3364, 0.8239, 0.9415], ["Nb", 0.0764, 0.4292, 0.711], ["O", 0.2899, 0.9294, 0.9132], ["O", 0.6612, 0.6858, 0.7092], ["Nb", 0.4972, 0.331, 0.9492], ["O", 0.951, 0.276, 0.7374], ["O", 0.9958, 0.4982, 0.5993], ["O", 0.65, 0.1502, 0.7516], ["O", 0.0036, 0.0018, 0.598], ["O", 0.761, 0.8166, 0.6541], ["O", 0.7316, 0.4802, 0.7414], ["O", 0.2682, 0.2988, 0.646], ["Nb", 0.7719, 0.6591, 0.7328], ["Nb", 0.1686, 0.9929, 0.8982], ["O", 0.7011, 0.7162, 0.9154], ["Sc", 0.8281, 0.3709, 0.7517], ["Sc", 0.3957, 0.0564, 0.8403], ["O", 0.8325, 0.7146, 0.6025], ["O", 0.8507, 0.0229, 0.7011]]}, "definitions": "The barrier for holes is the channel's valence edge less the insulator's, and that for electrons is the insulator's conduction edge less the channel's. By our own rule, the glass's valence edge passes over one filled level for every 20 anions, which in oxides usually puts it 0.2 to 0.7 eV under the highest, and with nitrogen can put it further. Its conduction edge passes over up to as many empty levels that are spread over fewer than ten atoms.", "run_times": ["r²SCAN and HSE06 on the channel's crystal (4 atoms): 11 s on 16 vCPUs (Intel Xeon).", "melt, quench and vibrations of the glass with PET-MAD, 6 runs (99 atoms): 2,027 to 2,210 s each on 4 vCPUs (AMD EPYC).", "r²SCAN relaxation of the glass in the DFT code, 6 runs (99 atoms): 274 to 519 s each on 16 vCPUs (AMD EPYC, Intel Xeon).", "levels of the glass in the DFT code, once with HSE06 and twice with dielectric-dependent PBE0, 6 runs (99 atoms): 221 to 609 s each on 16 vCPUs (AMD EPYC, Intel Xeon).", "melt and quench of the insulator on the channel with PET-MAD, 10 runs (282 atoms): 1,311 to 2,755 s each on 16 vCPUs (AMD EPYC).", "r²SCAN relaxation of the stack in the DFT code, 10 runs (372 atoms): 383 to 1,367 s each on 16 vCPUs (AMD EPYC, Intel Xeon)."]}